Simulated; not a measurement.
{"conductor": "Ir (fcc)", "space_group": "Fm-3m (225)", "shape": "a free-standing (111) film", "atoms_in_the_bare_cut's_repeat": "Ir3", "cover_on_the_upper_face": "Cl", "nominal_thickness_nm_at_r²SCAN's_lattice": 0.67, "series": ["The (111) films of Ir (fcc), with Cl on the upper face", "Covers on the 0.67 nm (111) film of Ir (fcc)"], "about": "The ballistic conductance counts the channels that are open along the current, with the atoms at rest. It's the most that this perfect periodic structure could pass, with ideal contacts, and isn't a resistivity: a real line conducts far less once it's longer than a mean free path, and roughness can scatter its surface's states most.", "method": "Plane-wave PAW DFT in VASP, in r²SCAN, PBEsol, RPBE and PBEsol+SOC, at 450 eV, with the datasets Cl and Ir, about 13 Å of vacuum and no dipole correction. The structure is r²SCAN's, and in PBEsol and RPBE it's scaled evenly to that method's own bulk volume, without being relaxed again. PBEsol+SOC adds spin–orbit coupling to PBEsol's converged potential, without further self-consistency. The self-consistent run, which gives the work function, has a Gaussian smearing of 0.06 eV, and k-points that span 60 Å or more. In its fixed potential we took the bands and their slopes at 1490 k-points in r²SCAN, on a mesh that is 3 times as fine near the Fermi level. Our own script then continued each level linearly across its cell of that mesh, found the chemical potential at 300 K, and averaged the number of open channels over the electrons' energies. The bulk's values are calculated likewise, along the same direction. The nominal thickness is that of a layer that holds the conductor's atoms at the bulk's mean volume for an atom. The adsorption energy is over the bare film and half of a molecule of Cl2, at 0 K and with no zero-point energy, so a negative one binds. 1 fΩ m² is 10⁻¹⁵ Ω m², and one quantum is 77.5 µS.", "structure_found_by": "It's a flat cut through the crystal. It keeps r²SCAN's bulk lattice along its plane, in the shortest repeat. PBEsol relaxed all its atoms, both as cut and from a shaken start with no symmetry. The shaken one ended no lower, to within 4 meV, so r²SCAN then relaxed the other. Longer repeats and other packings weren't searched, so it needn't be the lowest form, and a real film might reconstruct or break up. One Cl atom in each 2 of those repeats was then set on the upper face at 6 places in turn, and the whole film was shaken and relaxed in PBEsol. Those ended up to 0.08 eV apart, and r²SCAN relaxed the lowest, in any symmetry that it nearly had and that cost it no energy. It did the same for the next that was over 0.02 eV higher, and this is the lower of the two. Other coverages, other orders and starts beneath the face weren't tried. The cover has one atom in every 2 repeats of the bare film, or 7.8 per nm². It's perfectly ordered, so it changes the bands but scatters nothing. Its atoms lie 2.7 Å apart, in rows that are 4.7 Å apart and run at 60° to [10-1] and 30° to [1-21]. r²SCAN's relaxation has 0.1 eV of smearing, and k-points that span 40 Å or more. With those it also tried a start with parallel moments and one with mixed signs. No moment of 0.1 μB stayed that lowers the cell by 3 meV, so the final runs start with no spin.", "tests": "Our sums gave free electrons' exact conductance within 1% in one, two and three dimensions, but they can miscount at a node or a small gap, usually upwards, unless the mesh there is very fine. Several metals' bulk conductances are within about 1% of those that a second code, our DFT code, gave by another method, and CoSi's and CuAl2's within 3%. A finer mesh moved most tested bulks' by at most about 1%. In seven films, of Cu, Ru, Mo, NiAl, MoP, CoSi and NbAs, a cutoff of 600 eV, 5 Å more vacuum, denser k-points or a finer mesh for the bands moved r²SCAN's conductance by at most 1.1%, its excess energy by 0.4% and its work function by 0.03 eV (0.7%). ", "lab_check": "The conductance hasn't been checked against measurements. The work functions missed our check, on 24 clean faces of ten elements, in films of 1.5 nm or more, against Derry, Kern and Worth's recommended values (as arXiv:1902.07811 quotes them). On average r²SCAN's were 0.28 eV (5.9%) off, PBEsol's 0.20 eV (4.2%) and RPBE's 0.41 eV (8.7%), mostly too low, where our mark was 5%. Their changes between faces were 38 to 43% off, against a mark of 35%, though about 89% had the right sign.", "results": {"r²SCAN": {"ballistic_conductance_along": {"[10-1]": {"in_quanta_of_2e2_over_h_per_nm_of_width": 13.3, "per_area_of_the_cross_section_per_fOhm_m2": 1.54, "the_bulk's_per_fOhm_m2": 2.01, "over_the_bulk's": 0.768, "over_the_bare_film's": 0.718, "quanta_with_the_chemical_potential_shifted_by_eV": {"-0.2": 13.6, "-0.1": 13.5, "+0.1": 13.8, "+0.2": 13.8}, "conductivity_over_the_bulk's_if_all_states_had_one_lifetime": 0.542}, "[1-21]": {"in_quanta_of_2e2_over_h_per_nm_of_width": 14.2, "per_area_of_the_cross_section_per_fOhm_m2": 1.65, "the_bulk's_per_fOhm_m2": 1.99, "over_the_bulk's": 0.828, "over_the_bare_film's": 0.789, "quanta_with_the_chemical_potential_shifted_by_eV": {"-0.2": 14.3, "-0.1": 14.4, "+0.1": 14.6, "+0.2": 14.9}, "conductivity_over_the_bulk's_if_all_states_had_one_lifetime": 0.625}}, "density_of_states_at_the_chemical_potential_per_eV_and_atom_of_the_conductor": 1.07, "the_bulk's_density_of_states": 0.876, "mean_of_the_two_faces'_work_functions_eV": 5.55, "adsorption_energy_eV_per_atom": -1.26}, "PBEsol": {"lengths_scaled_by": 0.9951, "ballistic_conductance_along": {"[10-1]": {"in_quanta_of_2e2_over_h_per_nm_of_width": 13.5, "per_area_of_the_cross_section_per_fOhm_m2": 1.58, "the_bulk's_per_fOhm_m2": 2.04, "over_the_bulk's": 0.771, "over_the_bare_film's": 0.72, "quanta_with_the_chemical_potential_shifted_by_eV": {"-0.2": 13.7, "-0.1": 13.7, "+0.1": 14.1, "+0.2": 13.8}, "conductivity_over_the_bulk's_if_all_states_had_one_lifetime": 0.535}, "[1-21]": {"in_quanta_of_2e2_over_h_per_nm_of_width": 14.4, "per_area_of_the_cross_section_per_fOhm_m2": 1.68, "the_bulk's_per_fOhm_m2": 2.02, "over_the_bulk's": 0.83, "over_the_bare_film's": 0.791, "quanta_with_the_chemical_potential_shifted_by_eV": {"-0.2": 14.6, "-0.1": 14.6, "+0.1": 14.9, "+0.2": 15.1}, "conductivity_over_the_bulk's_if_all_states_had_one_lifetime": 0.61}}, "density_of_states_at_the_chemical_potential_per_eV_and_atom_of_the_conductor": 1.16, "the_bulk's_density_of_states": 0.895, "mean_of_the_two_faces'_work_functions_eV": 5.51, "adsorption_energy_eV_per_atom": -1.27}, "RPBE": {"lengths_scaled_by": 1.0091, "ballistic_conductance_along": {"[10-1]": {"in_quanta_of_2e2_over_h_per_nm_of_width": 13.4, "per_area_of_the_cross_section_per_fOhm_m2": 1.54, "the_bulk's_per_fOhm_m2": 1.99, "over_the_bulk's": 0.774, "over_the_bare_film's": 0.727, "quanta_with_the_chemical_potential_shifted_by_eV": {"-0.2": 13.6, "-0.1": 13.6, "+0.1": 13.9, "+0.2": 13.3}, "conductivity_over_the_bulk's_if_all_states_had_one_lifetime": 0.536}, "[1-21]": {"in_quanta_of_2e2_over_h_per_nm_of_width": 14.3, "per_area_of_the_cross_section_per_fOhm_m2": 1.64, "the_bulk's_per_fOhm_m2": 1.98, "over_the_bulk's": 0.832, "over_the_bare_film's": 0.798, "quanta_with_the_chemical_potential_shifted_by_eV": {"-0.2": 14.3, "-0.1": 14.4, "+0.1": 14.7, "+0.2": 14.5}, "conductivity_over_the_bulk's_if_all_states_had_one_lifetime": 0.616}}, "density_of_states_at_the_chemical_potential_per_eV_and_atom_of_the_conductor": 1.24, "the_bulk's_density_of_states": 0.967, "mean_of_the_two_faces'_work_functions_eV": 5.38, "adsorption_energy_eV_per_atom": -0.85}, "PBEsol+SOC": {"lengths_scaled_by": 0.9951, "ballistic_conductance_along": {"[10-1]": {"in_quanta_of_2e2_over_h_per_nm_of_width": 12.2, "per_area_of_the_cross_section_per_fOhm_m2": 1.43, "the_bulk's_per_fOhm_m2": 1.94, "over_the_bulk's": 0.736, "over_the_bare_film's": 0.707, "quanta_with_the_chemical_potential_shifted_by_eV": {"-0.2": 12.7, "-0.1": 12.6, "+0.1": 12.4, "+0.2": 12.0}, "conductivity_over_the_bulk's_if_all_states_had_one_lifetime": 0.447}, "[1-21]": {"in_quanta_of_2e2_over_h_per_nm_of_width": 13.5, "per_area_of_the_cross_section_per_fOhm_m2": 1.58, "the_bulk's_per_fOhm_m2": 1.92, "over_the_bulk's": 0.822, "over_the_bare_film's": 0.801, "quanta_with_the_chemical_potential_shifted_by_eV": {"-0.2": 13.7, "-0.1": 13.8, "+0.1": 13.5, "+0.2": 13.2}, "conductivity_over_the_bulk's_if_all_states_had_one_lifetime": 0.533}}, "density_of_states_at_the_chemical_potential_per_eV_and_atom_of_the_conductor": 1.2, "the_bulk's_density_of_states": 0.91}}, "agreement_on_the_conductance_per_area": {"[10-1]": {"range_across_methods_as_percent_of_their_mean": 10, "it_is": "below the bulk's in every method"}, "[1-21]": {"range_across_methods_as_percent_of_their_mean": 6, "it_is": "below the bulk's in every method"}}, "inside_the_film": {"about": "In r²SCAN. The shares of the conductance along [10-1] weigh each state by its projections on the atoms' spheres, which favour d orbitals.", "layers": 3, "spacings_of_the_top_layers_in_the_bulk_and_here_A": [[2.224, 2.169], [2.224, 2.169]], "the_cover": {"atoms_per_nm2": 7.8, "height_over_the_conductor's_highest_atom_A": 2.29, "bonds_within_1.25_times_its_shortest_A": {"Ir": [2.29]}, "percent_of_the_conductance": 2.9}, "percent_of_the_conductance_by_layer_from_the_top": [["Ir2", 30.8], ["Ir2", 31.1], ["Ir2", 35.2]]}, "structure_in_r²SCAN": {"repeat_A": [[4.086, 2.3591, 0.0], [-1.362, 2.3591, 0.0]], "currents'_directions": {"[10-1]": [1.0, 0.0, 0.0], "[1-21]": [0.0, -1.0, 0.0]}, "atoms_A": [["Ir", 2.78, 1.479, 7.487], ["Ir", 1.442, 0.707, 9.665], ["Ir", 0.086, -0.076, 11.775], ["Ir", 4.163, 3.85, 7.477], ["Ir", 2.797, 3.061, 9.638], ["Ir", 1.453, 2.286, 11.865], ["Cl", 1.497, 2.311, 14.158]]}, "notes_on_the_results": {"doubts": ["Cl atoms this close in their rows probably repel one another, so they bind more weakly than in a sparser cover, and their overlap may be much of the change in conductance."]}, "run_times": ["r²SCAN relaxation of a bulk crystal, in VASP, 2 runs (1 atoms): 13 to 29 s each on 16 vCPUs (AMD EPYC).", "r²SCAN bands of a bulk crystal, in VASP (1 atoms): 200 s on 16 vCPUs (AMD EPYC).", "PBEsol relaxation of a bulk crystal, in VASP, 2 runs (1 atoms): 6 to 26 s each on 16 vCPUs (AMD EPYC).", "PBEsol bands of a bulk crystal, in VASP (1 atoms): 95 s on 16 vCPUs (AMD EPYC).", "RPBE relaxation of a bulk crystal, in VASP, 2 runs (1 atoms): 7 to 15 s each on 16 vCPUs (AMD EPYC).", "RPBE bands of a bulk crystal, in VASP (1 atoms): 379 s on 16 vCPUs (AMD EPYC).", "PBEsol bands with spin–orbit coupling of a bulk crystal, in VASP (1 atoms): 740 s on 16 vCPUs (AMD EPYC).", "PBEsol relaxation of a film, in VASP, 10 runs (3 to 7 atoms): 29 to 467 s each on 16 vCPUs (AMD EPYC, Intel Xeon).", "r²SCAN relaxation of a film, in VASP, 3 runs (3 to 7 atoms): 61 to 3,185 s each on 16 vCPUs (Intel Xeon).", "r²SCAN single point of a film, in VASP, 7 runs (3 to 7 atoms): 61 to 2,048 s each on 16 vCPUs (AMD EPYC, Intel Xeon).", "r²SCAN bands of a film, in VASP, 2 runs (3 to 7 atoms): 669 to 3,509 s each on 16 vCPUs (AMD EPYC).", "r²SCAN single point of a bulk crystal, in VASP (1 atoms): 42 s on 16 vCPUs (AMD EPYC).", "PBEsol bands of a film, in VASP, 2 runs (3 to 7 atoms): 280 to 1,073 s each on 16 vCPUs (AMD EPYC).", "PBEsol single point of a bulk crystal, in VASP (1 atoms): 28 s on 16 vCPUs (Intel Xeon).", "RPBE bands of a film, in VASP, 2 runs (3 to 7 atoms): 329 to 1,192 s each on 16 vCPUs (AMD EPYC).", "RPBE single point of a bulk crystal, in VASP (1 atoms): 20 s on 16 vCPUs (Intel Xeon).", "PBEsol bands with spin–orbit coupling of a film, in VASP, 2 runs (3 to 7 atoms): 910 to 5,848 s each on 16 vCPUs (AMD EPYC).", "PBEsol relaxation of a film, in VASP, which ended unfinished, 2 runs (7 atoms): 830 to 874 s each on 16 vCPUs (AMD EPYC, Intel Xeon).", "r²SCAN relaxation of a molecule, in VASP, 2 runs (2 atoms): 20 to 36 s each on 16 vCPUs (Intel Xeon).", "r²SCAN single point of a molecule, in VASP (2 atoms): 18 s on 16 vCPUs (AMD EPYC).", "PBEsol single point of a film, in VASP (3 atoms): 22 s on 16 vCPUs (AMD EPYC).", "PBEsol relaxation of a molecule, in VASP, 2 runs (2 atoms): 10 to 11 s each on 16 vCPUs (Intel Xeon).", "PBEsol single point of a molecule, in VASP (2 atoms): 6 s on 16 vCPUs (Intel Xeon).", "RPBE single point of a film, in VASP (3 atoms): 38 s on 16 vCPUs (Intel Xeon).", "RPBE relaxation of a molecule, in VASP, 2 runs (2 atoms): 8 to 14 s each on 16 vCPUs (AMD EPYC).", "RPBE single point of a molecule, in VASP (2 atoms): 9 s on 16 vCPUs (AMD EPYC)."]}